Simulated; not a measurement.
{"formula": "Hf3Au2Ga4", "space_group": "C2/m", "property": "Bader charges", "method": {"name": "r²SCAN, with Bader's analysis of the density", "program": "our DFT code", "known_error": "In our tests on over 100 crystals, our DFT code's and VASP's mean charges of an element differed by 0.01 e in the median, and by about 0.3 e at most, in perchlorates, where our DFT code's match a calculation with all the electrons."}, "notes": ["Sites are numbered by element in the order of the structure's list, and are given only where an element's atoms differ by 0.05 e or more.", "A Bader charge is not an oxidation state: in a salt it's usually smaller, and in an alloy it also counts how the atoms share the space.", "Our own script averages the atoms' charges, and gives any maximum of the density on a bond between two like atoms of a non-metal or metalloid to those atoms.", "Electrons between the atoms, as in an electride, count as an atom's unless the density has a maximum there.", "The values leave out spin–orbit coupling."], "structure": {"cell": {"a": 9.865, "b": 4.391, "c": 8.22, "beta": 117.44}, "sites": [["Hf", "2a", 0, 0, 0], ["Hf", "4i", 0.3397, 0, 0.3255], ["Au", "4i", 0.3761, 0, 0.7128], ["Ga", "4i", 0.063, 0, 0.3972], ["Ga", "4i", 0.2761, 0, 0.9464]], "relaxed_in": "r²SCAN", "starting_structure": "a calculated one from the Alexandria database"}, "values": {"mean_charges_e": {"Hf": 1.44, "Au": -1.48, "Ga": -0.34}, "charges_of_unlike_sites_e": {"Ga1": -0.21, "Ga2": -0.48}, "mean_basin_volumes_Å3": {"Hf": 15.0, "Au": 23.1, "Ga": 16.7}}, "ground_state": {"method": "r²SCAN", "program": "our DFT code", "energy_above_hull_meV_per_atom": 59, "magnetic_order": "none"}, "run_times": {"this_property": ["Our DFT code, r²SCAN single point with Bader charges (9 atoms, 576 k-points): 11 s on 16 vCPUs (AMD EPYC)."]}}